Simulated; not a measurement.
{"formula": "Y3ZnIn3", "space_group": "C2/m", "property": "electric field gradients and quadrupole couplings", "method": {"name": "r²SCAN", "program": "dft", "known_error": "In our tests on 74 crystals, none a known magnet or with a U, 83 quadrupole couplings lay typically 10% from the measured ones, but small ones can be far off, and in four salts with nearly degenerate d orbitals Fe's Mössbauer splittings were mostly 1.6 to 3 times too large."}, "notes": ["The gradients are for atoms at rest. Vzz is the tensor's principal value of largest size. A coupling is the size of eQVzz/h, for the isotope's tabulated quadrupole moment Q (Stone, IAEA, INDC(NDS)-0833, 2021). A site's number counts its element's sites in the structure's order.", "Spin–orbit coupling is left out, which can move the gradients at and beside In. In our tests it moved some heavy elements' by next to nothing, and Bi's in Bi₂Se₃ by over half.", "The gradients are those of the magnetic state, whose order, uneven filling of the orbitals or slight distortion can give a site a gradient or an asymmetry that the structure's symmetry forbids. Where it makes a site's atoms differ, the largest is given. An NQR line leaves out the hyperfine field of that order, which would split it."], "caution": "Some of these results are doubtful; see the notes after them.", "structure": {"cell": {"a": 11.215, "b": 4.566, "c": 14.951, "beta": 109.47}, "sites": [["Y", "4i", 0.0356, 0, 0.3825], ["Y", "4i", 0.0993, 0, 0.92], ["Y", "4i", 0.239, 0, 0.2256], ["Zn", "4i", 0.2578, 0, 0.6126], ["In", "4i", 0.3617, 0, 0.4555], ["In", "4i", 0.3805, 0, 0.9249], ["In", "4i", 0.4727, 0, 0.7647]], "relaxed_in": "r²SCAN", "starting_structure": "a calculated one from the Alexandria database"}, "values": {"sites": {"Y1": {"Vzz_1e21_V_per_m2": 3.86, "asymmetry": 0.43}, "Y2": {"Vzz_1e21_V_per_m2": 2.15, "asymmetry": 0.59}, "Y3": {"Vzz_1e21_V_per_m2": 2.7, "asymmetry": 0.65}, "Zn": {"Vzz_1e21_V_per_m2": 3.17, "asymmetry": 0.23, "isotope": "67Zn", "quadrupole_coupling_size_MHz": 9.34, "highest_NQR_line_MHz": 2.77}, "In1": {"Vzz_1e21_V_per_m2": 9.58, "asymmetry": 0.03, "Vzz_axis": "at 73° to its shortest bond (to Zn)", "isotope": "115In", "quadrupole_coupling_size_MHz": 179, "highest_NQR_line_MHz": 29.8}, "In2": {"Vzz_1e21_V_per_m2": -7.04, "asymmetry": 0.92, "Vzz_axis": "along b", "isotope": "115In", "quadrupole_coupling_size_MHz": 131, "highest_NQR_line_MHz": 20.3}, "In3": {"Vzz_1e21_V_per_m2": 7.28, "asymmetry": 0.93, "Vzz_axis": "at 44° to its shortest bond (to Zn)", "isotope": "115In", "quadrupole_coupling_size_MHz": 136, "highest_NQR_line_MHz": 21.0}}}, "ground_state": {"method": "r²SCAN", "program": "dft", "energy_above_hull_meV_per_atom": 27, "magnetic_order": "ferromagnetic"}, "notes_on_the_results": {"notes": ["By Löwdin's projections, In1's p orbital along the axis of Vzz holds 0.83 electrons, and the two across it 1.01 each on average; In2's p orbital along the axis of Vzz holds 0.97 electrons, and the two across it 0.82 each on average; In3's p orbital along the axis of Vzz holds 0.81 electrons, and the two across it 0.98 each on average. These counts move charge from anions to cations, so they compare only between sites with like neighbours, and to about 0.03 electron. In our tests an imbalance of under 0.2 electron followed the gradient poorly.", "At Y1, Y2, Y3 and Zn, a coarser mesh of k-points may change the gradient by up to a quarter, or by 0.04 × 10²¹ V/m² where it is small.", "Where the asymmetry is near 1, Vzz's sign and axis say little.", "The remaining notes are on the crystal's structure and ground state.", "DFT often gives a metal weak moments that the real one lacks, so this one's may not be real."]}, "run_times": {"this_property": ["r²SCAN single point with electric field gradients, 2 runs (14 atoms, spin-polarised): 64 s (288 k-points) and 88 s (576 k-points) on 16 vCPUs (AMD EPYC).", "r²SCAN single point (14 atoms, 288 k-points, spin-polarised): 80 s on 16 vCPUs (AMD EPYC).", "Together these used 62 vCPU-minutes."]}}